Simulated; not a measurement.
{"formula": "Rb2BiTe2", "space_group": "Cmc2_1", "property": "Bader charges", "method": {"name": "r²SCAN+rVV10, with Bader's analysis of the density", "program": "our DFT code", "known_error": "In our tests on over 100 crystals, our DFT code's and VASP's mean charges of an element differed by 0.01 e in the median, and by about 0.3 e at most, in perchlorates, where our DFT code's match a calculation with all the electrons."}, "notes": ["A Bader charge is not an oxidation state: in a salt it's usually smaller, and in an alloy it also counts how the atoms share the space.", "Our own script averages the atoms' charges, and gives any maximum of the density on a bond between two like atoms of a non-metal or metalloid to those atoms.", "The values leave out spin–orbit coupling.", "The remaining notes are on the crystal's structure and ground state.", "The ground state's two gaps alone don't show whether spin–orbit coupling has inverted the bands.", "Without spin–orbit coupling, the gap in r²SCAN+rVV10 of a compound of Pb, Bi or Po can be far wider than the real one, as it is in PbTe and Bi₂Te₃.", "With spin–orbit coupling a gap in r²SCAN+rVV10 is usually too narrow, unless the bands are inverted, so it needn't be nearer the real one than the gap without.", "r²SCAN+rVV10 can choose the wrong magnetic order, or give one to a crystal that really has none."], "structure": {"cell": {"a": 4.576, "b": 13.237, "c": 13.995}, "sites": [["Rb", "4a", 0, 0.0632, 0], ["Rb", "4a", 0, 0.3153, 0.2063], ["Bi", "4a", 0, 0.3669, 0.8668], ["Te", "4a", 0, 0.0295, 0.2526], ["Te", "4a", 0, 0.2243, 0.4937]], "relaxed_in": "r²SCAN+rVV10", "starting_structure": "a calculated one from the Alexandria database"}, "values": {"mean_charges_e": {"Rb": 0.78, "Bi": 0.4, "Te": -0.97}, "mean_basin_volumes_Å3": {"Rb": 31.0, "Bi": 39.3, "Te": 54.6}}, "ground_state": {"method": "r²SCAN+rVV10", "program": "our DFT code", "energy_above_hull_meV_per_atom": 77, "magnetic_order": "antiferromagnetic"}, "run_times": {"this_property": ["Our DFT code, r²SCAN+rVV10 single point with Bader charges (20 atoms, 48 k-points, spin-polarised): 5.0 min on 16 vCPUs (Intel Xeon)."]}}